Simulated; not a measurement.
{"formula": "Rb2ThSnTe4", "space_group": "P2/m", "property": "relaxed structure and formation energy", "method": {"name": "r²SCAN+rVV10", "program": "our DFT code"}, "notes": ["A learned potential took the relaxation's first steps, and DFT finished it. No distortion of lower symmetry was looked for, except any that an order of spins or orbitals brings, so the crystal may be unstable against one.", "The values with spin–orbit coupling rest on a further run, with no atom moved. All the others leave it out. In our tests on ThN and ThTe, the coupling raised the formation energy by 0.01 eV per atom in our DFT code, but by 0.06 and 0.03 in VASP.", "The hull is built from a list of measured and predicted phases of these elements, in the same method. Most of those were relaxed by a learned potential and then loosely by DFT, which in a few left the potential's cell as it was.", "In our tests the cohesive energies of Th to Cm missed by up to 1 eV per atom.", "A label such as Rb1 counts that element's sites, in the structure's order.", "The formation energy is relative to bcc Rb, fcc Th, grey Sn and trigonal Te.", "Our list of phases has no other structure of this formula, so none was compared.", "Thorium has no stable isotope, so this crystal is radioactive.", "Without spin–orbit coupling, a narrow gap in r²SCAN+rVV10 of a compound of Sb, Te, Hg or Tl can be too wide as well as too narrow."], "values": {"formation_energy_eV_per_atom": -1.16, "energy_above_hull_meV_per_atom": 6, "cohesive_energy_eV_per_atom": 3.85, "band_gap_eV": 1.15, "gap_is_direct": false, "least_direct_gap_eV": 1.32, "density_g_per_cm3": 5.5, "volume_Å3_per_atom": 38.96, "magnetic_order": "none", "formation_energy_with_spin_orbit_eV_per_atom": -1.153, "band_gap_with_spin_orbit_eV": 1.09, "least_direct_gap_with_spin_orbit_eV": 1.27, "dimensions_of_bonding": 3, "is_polar": false, "nearest_neighbours_Å": {"Th–Te": 3.11, "Sn–Te": 3.2, "Rb–Te": 3.61}, "neighbours": {"Rb1": "6 Te (2 at 3.61 and 4 at 3.63 Å) [RbTe₆ octahedron, angles 78 to 102°]", "Rb2": "6 Te (4 at 3.66 and 2 at 3.68 Å) [RbTe₆ octahedron, angles 78 to 102°]", "Th": "6 Te (2 at 3.11 and 4 at 3.17 Å) [ThTe₆ octahedron, angles 86 to 94°]", "Sn": "6 Te (2 at 3.20 and 4 at 3.21 Å) [SnTe₆ octahedron, angles 84 to 96°]", "Te1": "2 Th at 3.17 Å, 1 Sn at 3.20 Å and 3 Rb (1 at 3.61 and 2 at 3.66 Å)", "Te2": "1 Th at 3.11 Å, 2 Sn at 3.21 Å and 3 Rb (2 at 3.63 and 1 at 3.68 Å)"}, "lowest_mixture_of_other_formulas": [{"formula": "Rb2ThTe3", "space_group": "C2/m", "share_of_atoms": 0.75, "formation_energy_eV_per_atom": -1.46, "structure_is_by_analogy": true}, {"formula": "SnTe", "space_group": "Fm-3m", "share_of_atoms": 0.25, "formation_energy_eV_per_atom": -0.283, "structure_is_from": "the Materials Project"}], "energy_above_that_mixture_meV_per_atom": 6}, "structure": {"cell": {"a": 8.081, "b": 4.626, "c": 8.73, "beta": 107.28}, "sites": [["Rb", "1a", 0, 0, 0], ["Rb", "1e", 0.5, 0.5, 0], ["Th", "1f", 0, 0.5, 0.5], ["Sn", "1g", 0.5, 0, 0.5], ["Te", "2m", 0.231, 0, 0.7045], ["Te", "2n", 0.257, 0.5, 0.2965]], "relaxed_in": "r²SCAN+rVV10", "before_relaxation": {"source": "a calculated one from the Alexandria database", "space_group": "P2/m", "cell": {"a": 8.168, "b": 4.68, "c": 8.846, "beta": 107.22}, "sites": [["Rb", "1a", 0, 0, 0], ["Rb", "1e", 0.5, 0.5, 0], ["Th", "1f", 0, 0.5, 0.5], ["Sn", "1g", 0.5, 0, 0.5], ["Te", "2m", 0.2277, 0, 0.7008], ["Te", "2n", 0.2558, 0.5, 0.2993]]}}, "notes_on_the_results": {"notes": ["Through its 6 Te, Th shares edges with 2 Th and 4 Sn. Through its 6 Te, Sn shares edges with 4 Th and 2 Sn. That count leaves out Rb.", "No moments survive from a start with parallel spins.", "The band gap is indirect, from the zone-boundary point k = (0.5, 0, 0) to Γ. The least direct gap lies at the zone-boundary point k = (0.5, 0, −0.5). Here k is in the reciprocal axes of the conventional cell."], "on_the_method": {"known_error": "On compounds with a large volume per atom in our tests, it missed measured formation enthalpies by 0.06 eV per atom and volumes by 1.7% on average. Its competing phases and elements may have used any of our builds. Put on one zero, their energies agreed within 0.13 meV per atom in nine of ten, but about one magnetic run in fifty ended in another state."}}, "run_times": {"relaxation_and_ground_state": ["The learned potential PET-MAD, first guess at the structure, which DFT may not use (8 atoms): 15 s on 4 vCPUs (AMD EPYC).", "Our DFT code, r²SCAN+rVV10 single point, 2 runs (8 atoms): 12 s (24 k-points) and 25 s (32 k-points, spin-polarised) on 4 vCPUs (Intel Xeon).", "Our DFT code, r²SCAN+rVV10 relaxation (8 atoms, 32 k-points, 6 steps): 32 s on 4 vCPUs (Intel Xeon).", "Our DFT code, r²SCAN+rVV10 relaxation (8 atoms, 120 k-points, 4 steps): 16 s on 16 vCPUs (AMD EPYC).", "Our DFT code, r²SCAN+rVV10 single point with band energies (8 atoms, 32 k-points, bands at 89 k-points): 10 s on 16 vCPUs (Intel Xeon).", "Our DFT code, r²SCAN+rVV10 single point with band energies (8 atoms, 32 k-points, bands at 26 k-points): 21 s on 4 vCPUs (Intel Xeon).", "Our DFT code, r²SCAN+rVV10+SOC single point with band energies (8 atoms, 24 k-points, bands at 12 k-points): 6 s on 16 vCPUs (AMD EPYC).", "Together these used 16 vCPU-minutes."]}}